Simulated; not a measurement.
{"formula": "BaMnTcO6", "space_group": "P312", "property": "magnetic ordering temperature, exchange couplings and magnons", "method": {"name": "r²SCAN+U (U = 1.7 eV on Mn) fit to collinear orders' energies, with a classical Monte Carlo", "program": "The DFT code and UppASD 6.0.2", "known_error": "On oxides and fluorides with a U it was mostly too low, and came within a quarter of the measured ordering temperature for 7 of 9 in our first test but only 1 of 11 in a second, where it gave 0.1 to 2 times the measured one, and it was far too high for a ferromagnetic iodide."}, "notes": ["These values belong to the calculated collinear order, which may well not be the real one, and another order would have others.", "The couplings are from the energies of collinear orders, with the relaxed crystal held. 14 runs were made, in cells of up to 18 atoms. The k-meshes have 72 to 180 points.", "The magnons are from linear spin-wave theory without anisotropy.", "The Curie–Weiss temperature is much rougher than an ordering temperature, and can have the wrong sign where couplings compete.", "A coupling's neighbours are the number of such pairs that an atom of its first site has, on average.", "With a U the couplings and magnons may still be too strong. Classical spins order too low, which can hide that in the temperature.", "The remaining notes are on the crystal's structure and ground state.", "r²SCAN+U can choose the wrong magnetic order, or give one to a crystal that really has none."], "caution": "The crystal's structure or ground state is in some doubt; see the notes after the results.", "structure": {"cell": {"a": 5.116, "c": 5.662}, "sites": [["Ba", "1a", 0, 0, 0], ["Mn", "1d", "1/3", "2/3", 0.5], ["Tc", "1f", "2/3", "1/3", 0.5], ["O", "6l", 0.4003, -0.0016, 0.6914]], "relaxed_in": "r²SCAN+U (U = 1.7 eV on Mn)", "starting_structure": "a calculated one from the Alexandria database"}, "values": {"neel_temperature_K": 64, "mean_field_temperature_K": 153, "curie_weiss_temperature_K": 46, "model_keeps_the_order": true, "magnon_bandwidth_meV": 117, "fastest_magnon_speed_km_per_s": 1.4, "slowest_magnon_speed_km_per_s": 0.67, "mean_spins_with_what_they_induce_μB": {"Mn": 3.0, "Tc": 1.0}, "chief_couplings": [{"pair": "Mn–Tc", "distance_Å": 2.95, "neighbours": 3, "spins": "parallel", "J_meV": 14.5}, {"pair": "Mn–Tc", "distance_Å": 5.91, "neighbours": 3, "spins": "parallel", "J_meV": -0.1}, {"pair": "Mn–Tc", "distance_Å": 6.39, "neighbours": 6, "spins": "opposed", "J_meV": -0.04}, {"pair": "Mn–Mn", "distance_Å": 5.12, "neighbours": 6, "spins": "parallel", "J_meV": -2.6}, {"pair": "Tc–Tc", "distance_Å": 5.12, "neighbours": 6, "spins": "parallel", "J_meV": 0.7}, {"pair": "Tc–Tc", "distance_Å": 5.66, "neighbours": 2, "spins": "opposed", "J_meV": -0.5}]}, "ground_state": {"method": "r²SCAN+U", "program": "dft", "energy_above_hull_meV_per_atom": 68, "magnetic_order": "antiferromagnetic", "kind_of_order_is_decided_in_this_method": false}, "notes_on_the_results": {"notes": ["They are fitted to E = −Σ J e·e over pairs of unit vectors, so a positive J favours parallel spins. There are 7 couplings, out to 6.4 Å, which take in those of longer bonds. Of the couplings, 1 is too small to tell from none, and taken as none. The fit misses the energies by 0.10 meV per spin, where those energies span 44 meV per spin.", "All of one atom's couplings add up to: Mn +27.7, Tc +48.8 meV. In such a sum each counts as positive where it favours this order. In the model, parallel spins lie 0.79 meV per spin above this order, with the structure held.", "In the model this order is stable against every small turn, so no spiral, canting or other order lies lower.", "With the same couplings, quantum spins that all had one S would have mean-field and Curie–Weiss temperatures (S + 1)/S times as large as these classical ones. But the model's moments differ in size, and if the real spins do too, no such factor holds.", "The remaining notes are on the crystal's structure and ground state.", "The magnetic order is undecided, since the lowest states are too close to rank with confidence.", "The gap depends on the order: in r²SCAN+U and on the same k-points, another state, with a net moment of 4.0 μB per formula unit, has a gap that is 0.14 eV narrower.", "The crystal has moments on Tc, which has no U, and in our tests on such compounds the gap in r²SCAN+U was typically a third of HSE06's."]}, "run_times": {"this_property": ["r²SCAN+U single point, 6 runs (spin-polarised): from 17 s (9 atoms, 180 k-points) to 57 s (18 atoms, 108 k-points) on 4 vCPUs (Intel Xeon), summing to 3.9 min.", "r²SCAN+U single point, 8 runs (18 atoms, spin-polarised): from 11 s (80 k-points) to 21 s (72 k-points) on 16 vCPUs (Intel Xeon), summing to 2.4 min.", "UppASD, classical Heisenberg Monte Carlo temperature scan with the model's ground state and spin waves (4 spins and 38 couplings per cell, supercells of some thousands of spins): 33 s on 16 vCPUs (Intel Xeon).", "Together these used 62 vCPU-minutes."]}}